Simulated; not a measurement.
{"formula": "FeBr2", "space_group": "C2/m", "property": "an insulator's onset of absorption, refractive index and limiting solar efficiency", "method": {"name": "an absorption spectrum, starting from the crystal as relaxed in r²SCAN+U+rVV10 (U = 2.5 eV on Fe)", "program": "dft", "settings": {"gap": "own", "wavelength": 589, "thickness": 500}, "run_in": "r²SCAN+U+rVV10", "by_quantity": ["optical gap: r²SCAN+U+rVV10 with independent particles and r²SCAN+U+rVV10's gap, where absorption reaches 1 per μm; by direct transitions alone, 0.21 eV above the indirect gap", "birefringence: r²SCAN+U+rVV10 with independent particles and r²SCAN+U+rVV10's gap, at 589 nm; in size", "birefringence: r²SCAN+U+rVV10 with independent particles and r²SCAN+U+rVV10's gap, at long wavelengths; in size", "electronic permittivity: r²SCAN+U+rVV10 with independent particles and r²SCAN+U+rVV10's gap; a mean over directions", "refractive index: r²SCAN+U+rVV10 with independent particles and r²SCAN+U+rVV10's gap, at 589 nm; a mean over directions", "refractive index: r²SCAN+U+rVV10 with independent particles and r²SCAN+U+rVV10's gap, at long wavelengths; a mean over directions"], "in_general": "Direct transitions are summed as independent particles, usually on r²SCAN's bands, and all are moved by one shift, to the chosen method's least direct gap. Excitons, local fields, phonons and spin–orbit coupling are left out. Abbe numbers are typically a quarter too high, and absorption near the edge is often only half the measured. The DFT code gives the shifted dielectric function and the gap's transitions, from few k-points, since it interpolates by k·p theory. Our own scripts work out the absorption, indices, Kane energy and a film's limiting efficiency under NREL's ASTM G173 spectrum.", "caveats": ["Iron's U was chosen here to suit measured enthalpies, one measured voltage and the measured band gap of Fe₂O₃."]}, "notes": ["In a magnet one shift for all transitions is crude, and those within an ion's own shell, which colour many such crystals, are missing. Local fields would lower the index and the absorption most for light polarised perpendicular to its layers."], "structure": {"cell": {"a": 6.597, "b": 3.729, "c": 6.22, "beta": 90.11}, "sites": [["Fe", "2a", 0, 0, 0], ["Br", "4i", 0.3339, 0, 0.7597]], "relaxed_in": "r²SCAN+U+rVV10 (U = 2.5 eV on Fe)", "starting_structure": "a measured one from the Crystallography Open Database"}, "values": {"photon_energy_at_which_absorption_reaches_1_per_μm_in_eV": "2.77 (by direct transitions alone, 0.21 eV above the indirect gap)", "height_of_the_onset_of_absorption_above_the_band_gap_in_eV": 0.21, "Kane_energy_of_the_transition_across_the_least_direct_gap_in_eV": 0.0, "spread_of_the_onset_of_absorption_between_polarisations_in_eV": 0.71, "absorption_coefficient_at_589_nm_in_per_μm": 0, "limiting_solar_efficiency_of_a_film_500_nm_thick_in_%": 6.1, "refractive_index_at_589_nm": 2.16, "refractive_index_at_589_nm_if_that_lies_below_the_direct_gap": 2.16, "long-wave_refractive_index_by_independent_particles": 2.07, "electronic_permittivity_by_independent_particles": 4.3, "birefringence_at_589_nm": 0.13, "birefringence_at_589_nm_if_that_lies_below_the_direct_gap": 0.13, "long-wave_birefringence_by_independent_particles": 0.101, "Abbe_number": null}, "notes_on_the_results": {"notes": ["Optical spectrum by independent particles, in the DFT code with r²SCAN+U+rVV10, without excitons, local fields, phonons or spin–orbit coupling. The least direct gap is the same as in r²SCAN+U+rVV10, 2.70 eV. The band gap in r²SCAN+U+rVV10 is 2.56 eV, and without phonons nothing is absorbed between the two.", "The transition across r²SCAN+U+rVV10's least direct gap is forbidden or nearly so: its Kane energy 2|p|²/m is under 0.01 eV. The first one at that point whose mean Kane energy is 1 eV or more lies 1.60 eV higher.", "Averaged over polarisations, absorption reaches 1 per μm (10⁴ cm⁻¹) at 2.77 eV, which is 0.21 eV above the band gap of 2.56 eV, and 10 per μm at 3.77 eV. At 589 nm (2.10 eV) there is none.", "Some polarisation reaches 1 per μm at 2.72 eV, and at 3.42 eV all of them do, a spread of 0.71 eV. The first polarisation lies along b and the last along b, 0° apart.", "Up to 10 eV, the mean ε₂ has peaks of 6.8 at 7.2 eV and 6.5 at 8.8 eV.", "With the ions held, the mean permittivity is 4.30 in the static limit, for a long-wave index of 2.07 and a birefringence of 0.101. At 589 nm the mean refractive index is 2.16 (2.08 at 9° from c, 2.17 nearly perpendicular to the bc plane and 2.22 along b), with a birefringence of 0.130. The mean index rises by 0.0784 from 656 to 486 nm, for an Abbe number of 14.8, which doesn't count, since the crystal absorbs at or near those wavelengths.", "Sunlight (AM1.5G) offers 5.5 mA/cm² above the band gap of 2.56 eV, of which a film 500 nm thick on a mirror, with no reflection at its front, absorbs 3.0 by direct transitions. With only the radiative loss of a perfect absorber with that gap, the film's efficiency would be 6.1%."]}, "run_times": {"this_calculation": ["r²SCAN+U+rVV10 single point with independent-particle optics, 2 runs (6 atoms, 240 k-points, spin-polarised): 13 s (1 k-point for the optics, 23 empty bands) and 81 s (39 empty bands) on 16 vCPUs."]}}